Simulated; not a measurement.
{"formula": "Nb3GaN", "space_group": "Cmcm", "property": "relaxed structure and formation energy", "method": {"name": "r²SCAN", "program": "dft", "known_error": "On compounds other than oxides and halides in our tests, it missed measured formation enthalpies by 0.06 eV per atom and volumes by 1.6% on average. Its competing phases and elements may have used any of our builds. Put on one zero, their energies agreed within 0.13 meV per atom in nine of ten, but about one magnetic run in fifty ended in another state."}, "notes": ["A learned potential took the relaxation's first steps, and DFT finished it. No distortion of lower symmetry was looked for, except any that an order of spins or orbitals brings, so the crystal may be unstable against one.", "The hull is built from a list of measured and predicted phases of these elements, in the same method. Most of those were relaxed by a learned potential and then loosely by DFT, which in a few left the potential's cell as it was.", "In our tests the cohesive energies of 22 transition metals missed by 0.4 eV per atom on average, and a compound carries its elements' errors in proportion.", "The states at the Fermi level are averaged over about 0.1 eV.", "A label such as Nb1 counts that element's sites, in the structure's order.", "The formation energy is relative to bcc Nb, α-Ga and N₂ molecules.", "Our list of phases has no other structure of this formula, so none was compared."], "structure": {"cell": {"a": 3.293, "b": 10.571, "c": 8.339}, "sites": [["Nb", "4c", 0, 0.0465, 0.25], ["Nb", "8f", 0, 0.367, 0.0506], ["Ga", "4c", 0, 0.7438, 0.25], ["N", "4a", 0, 0, 0]], "relaxed_in": "r²SCAN", "before_relaxation": {"source": "a calculated one, made by putting other elements into a structure from the Materials Project or the Crystallography Open Database and relaxing it with the learned potential PET-OMat", "space_group": "Cmcm", "cell": {"a": 3.262, "b": 10.772, "c": 8.481}, "sites": [["Nb", "4c", 0, 0.0431, 0.25], ["Nb", "8f", 0, 0.3692, 0.0458], ["Ga", "4c", 0, 0.7438, 0.25], ["N", "4a", 0, 0, 0]]}}, "values": {"formation_energy_eV_per_atom": -0.81, "energy_above_hull_meV_per_atom": 8, "cohesive_energy_eV_per_atom": 6.19, "band_gap_eV": 0.0, "states_at_fermi_level_per_eV_per_atom": 0.45, "unenhanced_sommerfeld_coefficient_mJ_per_K2_per_mol_of_atoms": 1.07, "density_g_per_cm3": 8.29, "volume_Å3_per_atom": 14.51, "magnetic_order": "none", "dimensions_of_bonding": 3, "is_polar": false, "nearest_neighbours_Å": {"Nb–N": 2.14, "Nb–Ga": 2.66}, "neighbours": {"Nb1": "2 N at 2.14 Å (153° apart), 3 Ga (2 at 2.66 and 1 at 3.20 Å) and 10 Nb (4 at 3.01, 4 at 3.14 and 2 at 3.29 Å)", "Nb2": "2 N at 2.21 Å (97° apart), 3 Ga (2 at 2.68 and 1 at 2.77 Å) and 10 Nb at 2.94 to 3.33 Å", "Ga": "9 Nb (8 at 2.66 to 2.77 and 1 at 3.20 Å)", "N": "6 Nb (2 at 2.14 and 4 at 2.21 Å) [NNb₆ octahedron, angles 83 to 97°]"}, "shortest_distances_of_other_pairs_Å": {"Ga–Ga": 3.29}, "lowest_mixture_of_other_formulas": [{"formula": "Nb10Ga6N", "space_group": "P-31m", "share_of_atoms": 0.567, "formation_energy_eV_per_atom": -0.571, "structure_is_by_analogy": true}, {"formula": "Nb2N", "space_group": "P-31m", "share_of_atoms": 0.3, "formation_energy_eV_per_atom": -1.052, "structure_is_from": "the Materials Project"}, {"formula": "NbN", "space_group": "P-62m", "share_of_atoms": 0.133, "formation_energy_eV_per_atom": -1.338, "structure_is_by_analogy": true}], "energy_above_that_mixture_meV_per_atom": 8}, "notes_on_the_results": {"notes": ["The relaxed crystal is itself among the listed phases, one built by analogy with a form of V₃GaN.", "No lower state came from starting with parallel spins."]}, "run_times": {"relaxation_and_ground_state": ["The learned potential PET-MAD, first guess at the structure, which DFT may not use (10 atoms): 11 s on 4 vCPUs (AMD EPYC).", "r²SCAN single point, 5 runs (10 atoms): from 11 s (288 k-points, light settings) to 29 s (600 k-points) on 4 vCPUs (AMD EPYC), summing to 1.7 min.", "r²SCAN relaxation (10 atoms, 288 k-points, 7 steps): 11 s on 16 vCPUs (AMD EPYC).", "r²SCAN single point with band energies (10 atoms, 288 k-points, bands at 274 k-points): 11 s on 16 vCPUs (AMD EPYC).", "Together these used 13 vCPU-minutes."]}}